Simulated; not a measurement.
{"formula": "ScFe3B2", "space_group": "P6/mmm", "property": "magnetocrystalline anisotropy and orbital moments", "method": {"name": "r²SCAN with spin–orbit coupling, in the projected form, by second variation, summed by tetrahedra, without the spins' canting", "program": "dft", "known_error": "On 20 ferromagnetic metals in our tests, given their measured structures and orders, it had the measured easy direction for 16 and the anisotropy constant within a factor of two for 10, but another order can reverse its sign. r²SCAN has no unique form for spins that can tilt. On 60 random magnets with small cells, in the DFT code but with smearing, older PAW data and coarser k-meshes, the spin–orbit part in its multicollinear form, which we trust less, differed from the projected form's by a median of 21%, and had the other sign for 6."}, "notes": ["The anisotropy field is 2K/M, the magnetic hardness is √(K/μ₀M²), and the bound on the energy product is for a coercivity as large as that field.", "The anisotropy is for 0 K, and includes the dipolar energy. We haven't tested the orbital moments against measurements.", "The remaining notes are on the crystal's structure and ground state.", "r²SCAN puts the magnetic metals Cr, Fe and Co too low in energy beside many of their compounds, so one that has been made can seem unstable, most of all where that element is among its competing phases.", "r²SCAN can give a metal moments that are too large, or that the real one lacks, and can choose the wrong order."], "caution": "The crystal's structure or ground state is in some doubt; see the notes after the results.", "values": {"anisotropy_constant_MJ_per_m3": 0.82, "anisotropy_energy_meV_per_magnetic_atom": 0.11, "easy_axis": "c", "direction_is_clear_of_the_k_point_error": true, "anisotropy_field_T": 2.5, "magnetic_hardness_parameter": 1.21, "bound_on_the_energy_product_kJ_per_m3": 140, "spin_magnetisation_T": 0.84, "orbital_moments_μB": {"spins along c": {"Sc": -0.007, "Fe": 0.051, "B": -0.001}, "spins along a": {"Sc": -0.014, "Fe": 0.053, "B": -0.003}}}, "structure": {"cell": {"a": 4.84, "c": 3.163}, "sites": [["Sc", "1a", 0, 0, 0], ["Fe", "3g", 0.5, 0, 0.5], ["B", "2c", "1/3", "2/3", 0]], "relaxed_in": "r²SCAN", "starting_structure": "a calculated one, made by putting other elements into a structure from the Materials Project or the Crystallography Open Database and relaxing it with the learned potential PET-OMat"}, "ground_state": {"method": "r²SCAN", "program": "dft", "energy_above_hull_meV_per_atom": 158, "magnetic_order": "ferromagnetic", "kind_of_order_is_decided_in_this_method": false}, "notes_on_the_results": {"notes": ["Spin–orbit coupling is added to the collinear state by second variation. In r²SCAN the spin moments within atomic spheres are Sc −0.40, Fe 1.88, B −0.14 μB. The magnetic atoms are taken to be those of Fe.", "The easy axis is c. Spins at right angles to it, along a, cost 0.110 meV per magnetic atom more, so K = 0.82 MJ/m³, to within about 0.02 from the k-points and how they are summed.", "In meV per magnetic atom, the energy along a less that along c is made of +0.132 from spin–orbit coupling in second variation with smearing, −0.004 from removing the smearing and −0.018 from the dipolar fields between the atoms (without a sample's shape). Half the change in each element's spin–orbit energy is Sc −0.004, Fe +0.134, B +0.000. That splits what two elements cause together equally between them, and would add up to the first part if second order were exact.", "Orbital moments are means over a site's atoms, projected on orthogonalised (Löwdin) atomic orbitals, in second variation, and positive where parallel to the atom's spin.", "The dipolar part is summed over the spin density of the run without spin–orbit coupling. It leaves out each atom's field on itself, taking an atom to be all the points that lie nearest to it. With touching spheres as the atoms, it would be −0.015 meV per magnetic atom, in place of −0.018.", "In its projected form, r²SCAN sees the spin density only along the direction that is being tested, so a tilt of the spins away from that direction has no exchange field. Symmetry lets the spins cant when they lie along some of these directions. The projected form leaves out the energy of that canting, which can exceed the whole anisotropy, and reverse its sign.", "The finest k-mesh has 6,144 points. The directions' energies are summed on it by tetrahedra, which have no smearing but converge more slowly with the k-mesh. The density, the spin and orbital moments and the elements' shares have a Gaussian smearing of 0.1 eV. The PAW data and the cutoff, of 561 eV, are the defaults of the DFT code.", "The remaining notes are on the crystal's structure and ground state.", "The magnetic order is undecided, since the lowest states are too close to rank with confidence."]}, "run_times": {"this_property": ["r²SCAN single point (6 atoms, 768 k-points, spin-polarised): 8 s on 4 vCPUs (Intel Xeon).", "NumPy and SciPy, dipolar sum over the spin density: 2 s on 4 vCPUs (Intel Xeon).", "r²SCAN single point with force-theorem magnetic anisotropy, continued from the converged state (6 atoms, 768 k-points, 6,144-point k-mesh for the non-self-consistent bands, spin-polarised): 58 s on 4 vCPUs (Intel Xeon).", "Together these used 4.5 vCPU-minutes."]}}